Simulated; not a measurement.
{"material": "amorphous Ta₅₄Hf₂₅Zr₂₁ oxide", "nominal_atomic_percent": {"Hf": 7.65, "O": 69.42, "Ta": 16.51, "Zr": 6.42}, "how_its_cells_were_made": "The learned potential PET-MAD-S 1.6 cooled 6 melts of about 99 atoms (starting temperature 4300 to 4500 K) at 95 to 99 K/ps, with its pressure corrected to DFT's, to 45% of their starting temperature, and then to 300 K in a few ps. VASP, in r²SCAN+rVV10 without spin, then relaxed each glass's atoms and volume at 0 K. Springs kept the hot anions from pairing. So fast a quench leaves more disorder than a real glass has, and the composition may really crystallise or unmix.", "cell": "Number 2 of 6. One cell's values scatter about the glass's.", "atoms_in_the_cell": {"Hf": 7, "O": 68, "Ta": 16, "Zr": 7}, "structure": {"method": "A learned potential's quench, last relaxed in r²SCAN+rVV10 by our DFT code.", "cubic_cell_side_angstrom": 10.737, "positions_angstrom": {"Hf": [[2.76, 8.75, 4.75], [8.13, 0.25, 4.55], [1.87, 4.26, 0.33], [0.79, 7.03, 7.27], [6.16, 4.05, 4.8], [7.27, 8.23, 0.3], [3.07, 0.42, 7.13]], "O": [[8.0, 3.97, 5.53], [0.8, 10.19, 0.68], [1.59, 2.96, 1.87], [10.68, 5.7, 8.49], [3.41, 3.83, 7.61], [3.95, 4.45, 4.8], [5.49, 4.27, 9.27], [1.81, 5.36, 6.75], [10.08, 10.16, 4.83], [2.94, 5.69, 10.02], [3.91, 10.08, 3.62], [10.55, 10.6, 9.23], [4.55, 6.68, 7.83], [9.62, 7.45, 6.47], [8.15, 4.49, 8.26], [7.93, 1.2, 10.58], [10.28, 4.03, 6.45], [1.75, 10.39, 5.67], [5.93, 8.24, 2.06], [8.9, 9.32, 0.92], [7.97, 6.88, 1.58], [10.68, 7.98, 2.92], [1.19, 7.77, 0.33], [1.14, 0.6, 3.38], [10.01, 2.4, 8.3], [5.97, 7.67, 4.78], [7.35, 1.6, 7.91], [5.72, 7.05, 10.04], [2.41, 10.45, 8.88], [8.85, 6.48, 4.23], [8.39, 6.92, 9.58], [3.39, 7.0, 5.47], [10.56, 8.34, 8.6], [3.18, 0.7, 1.18], [2.25, 2.78, 9.55], [0.92, 2.9, 4.51], [6.46, 5.39, 3.43], [0.97, 7.97, 5.37], [2.67, 8.07, 2.75], [5.98, 9.91, 0.1], [2.55, 5.41, 1.98], [5.35, 1.67, 10.35], [5.69, 9.82, 8.2], [4.0, 2.53, 3.14], [3.86, 3.51, 0.46], [3.51, 8.72, 10.7], [0.12, 5.62, 0.95], [8.04, 9.69, 9.32], [0.23, 3.92, 9.95], [6.45, 2.08, 4.53], [6.19, 10.45, 5.03], [1.38, 1.75, 6.89], [5.74, 4.93, 6.58], [4.6, 1.42, 8.13], [3.79, 1.53, 5.55], [8.38, 0.97, 2.81], [8.16, 8.91, 3.89], [0.83, 5.51, 3.77], [8.06, 9.64, 6.61], [8.5, 4.2, 0.17], [9.31, 3.65, 2.96], [5.55, 0.6, 2.26], [3.95, 9.47, 6.31], [10.28, 1.59, 0.94], [6.48, 3.16, 1.82], [2.26, 7.87, 8.48], [7.07, 7.46, 7.43], [9.38, 1.58, 5.68]], "Ta": [[4.16, 2.97, 9.18], [1.23, 9.27, 9.7], [7.13, 7.14, 3.29], [9.86, 8.22, 4.59], [8.65, 8.44, 7.91], [0.53, 1.13, 5.25], [9.66, 5.39, 10.22], [4.94, 2.27, 1.45], [8.64, 2.93, 7.24], [3.77, 5.45, 6.45], [1.37, 1.04, 1.64], [6.41, 0.44, 9.21], [4.88, 0.95, 4.21], [1.29, 6.99, 2.03], [9.45, 0.06, 10.71], [3.83, 7.22, 9.57]], "Zr": [[4.5, 9.62, 1.57], [9.85, 4.6, 4.54], [6.57, 5.72, 8.48], [2.31, 4.07, 3.56], [8.44, 2.61, 1.58], [5.93, 8.87, 6.33], [0.93, 3.64, 7.96]]}}, "density": {"method": "The volume that VASP's r²SCAN+rVV10 gave after the learned potential's quench.", "known_error": "It was 4% from the measured density (root mean square) in 45 oxide glasses and dense films.", "g_per_cm3": 7.88}, "thermal_conductivity": {"method": "Calculated by the harmonic theory of Allen and Feldman, in r²SCAN+rVV10 without spin, by our plane-wave PAW DFT code. That relaxed the cell's atoms again at its volume, to 0.003 eV/Å, and found its force constants by perturbation theory, at 500 eV and Γ. They were interpolated to 4×4×4 wavevectors, with the long-ranged forces of the Born charges. A mode's diffusivity sums its couplings to the others by the heat flux, and we gave that sum's delta function a Gaussian's standard deviation of 1.1 meV, which is four spacings of the lower half of the modes. The modes have Bose–Einstein statistics, and the structure is frozen at every temperature. Anharmonicity, the long free paths of sound waves, any electrons' heat and a film's interfaces are left out.", "known_error": "It usually reads low, and it failed its check on films. For about 55 bulk oxide glasses at room temperature, it gave a median 0.8 of the measured value, and 0.65 to 1.1 for eight in ten. About a quarter of those were measured as diffusivities, which we multiplied by our own heat capacities. For 19 oxide and nitride films the median was 0.8 too, but that range was 0.5 to 1.6, and it predicted the changes between one laboratory's films no better than assuming none. In–Zn and In–Ga–Zn oxides read 0.45 to 0.75, and no oxide of Hf or Zr could be checked. Other temperatures are nearly unchecked, and the cold values can be much lower still, as Si₃N₄'s was at 100 K.", "at_300_k_w_per_m_k": 0.838, "along_x_y_and_z_at_300_k_w_per_m_k": [0.841, 0.821, 0.853], "by_temperature_w_per_m_k": {"100 K": 0.41, "150 K": 0.569, "200 K": 0.687, "250 K": 0.774, "300 K": 0.838, "400 K": 0.921, "500 K": 0.969, "600 K": 0.998}}, "dielectric_response": {"method": "Perturbation theory in r²SCAN+rVV10 by our DFT code, on a shifted 2×2×2 mesh, with the ions' part from the harmonic modes at Γ. One soft mode can dominate that part in a cell.", "known_error": "These weren't themselves checked against measurements. In 356 oxide cells both constants were a median 2% above those of a method in VASP, whose static constant erred by about 25% against measured oxides. That one was 1.6 to 1.8 times too high for five of nine films with much La or Zr, and only 0.4 to 0.6 of the four highest measured constants, those of Nb₂O₅, SrTa₂O₆, LaLuO₃ and a bismuth borate.", "electronic_dielectric_constant": 4.59, "static_dielectric_constant": 21.6, "mean_born_charges_e": {"Hf": 5.23, "O": -2.55, "Ta": 6.1, "Zr": 5.6}}, "run_times": ["r²SCAN+rVV10 relaxation, perturbation theory with a field and Allen–Feldman sums in our DFT code (98 atoms): 580 s on 16 vCPUs (AMD EPYC)."]}